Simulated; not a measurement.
{"formula": "Hf2Zr2C3", "space_group": "C2/m", "property": "optical response and colour of a metal", "method": {"name": "r²SCAN", "program": "dft", "known_error": "In our tests on 21 metals, its reflectance near 633 nm missed the measured one by 4 percentage points in the median, but by 19 to 28 in copper, TiN and AuAl₂, and in an earlier test by 38 in VN."}, "notes": ["The spectrum is that of independent particles, without local fields or spin–orbit coupling. The free electrons' damping isn't calculated, but taken as 0.1 eV. The transitions between bands are smeared by 0.1 eV, and their lifetimes, which would smooth peaks and dips, are left out.", "A reflectance is a flat surface's at normal incidence, and the colour is that of its mirror reflection in daylight. They and ε are means over polarisations. The film is free-standing and has that mean ε, and the sunlight is AM1.5G. The sphere is far smaller than the wavelength, and a value for a range is a mean over photon energy.", "The lowest plasmon is taken as the first energy at which ε₁ rises through zero with an ε₂ under 2, or under 5 if that zero is sharp. The strongest peak of energy loss can lie far higher. Over 8 eV ε₁ often grazes zero, so the plasmon can be many eV wide, and another zero could have counted. Its energy hasn't been tested against measurement."], "values": {"unscreened_plasma_energy_of_free_electrons_eV": 3.71, "least_unscreened_plasma_energy_over_polarisations_eV": 2.73, "polarisation_of_plasmon_and_onset": "in the direction in which the crystal conducts best", "lowest_plasmon_eV": 16.63, "interband_onset_eV": null, "reflectance_percent": {"450 nm": 40, "550 nm": 42, "633 nm": 40, "650 nm": 40}, "permittivity_at_633_nm": {"ε1": 5.1, "ε2": 12}, "interband_ε2": {"0.5 eV": 23, "0.75 eV": 14, "1 eV": 16, "1.25 eV": 19, "1.5 eV": 18, "2 eV": 12, "3 eV": 13, "5 eV": 8.4}, "colour_CIELAB": {"L*": 70, "a*": 0, "b*": 1, "C*": 1}, "sunlight_absorbed_by_an_opaque_piece_percent": 53, "daylight_through_a_10_nm_film_percent": 34, "width_of_hyperbolic_range_eV": 0.0, "absorption_of_a_small_sphere_in_water_um2_per_um3": {"400 to 700 nm": 15, "700 to 1350 nm": 6.8}, "mean_interband_ε2_from_800_to_2500_nm": 17}, "structure": {"cell": {"a": 10.911, "b": 3.314, "c": 5.735, "beta": 99.52}, "sites": [["Hf", "4i", 0.3741, 0, 0.1098], ["Zr", "4i", 0.1329, 0, 0.3683], ["C", "2a", 0, 0, 0], ["C", "4i", 0.2508, 0, 0.7507]], "relaxed_in": "r²SCAN", "starting_structure": "a calculated one from the Alexandria database"}, "ground_state": {"method": "r²SCAN", "program": "dft", "energy_above_hull_meV_per_atom": 20, "magnetic_order": "none"}, "notes_on_the_results": {"notes": ["The free electrons' plasma energy is 3.71 eV (4.6 along a, 3.6 along b and 2.7 perpendicular to the ab plane). The plasmon is given for light polarised in the direction in which the crystal conducts best. That polarisation's ε₁ first rises through zero at 0.99 eV, but with an ε₂ of 18 that is too damped to count as a plasmon. The lowest zero that is sharp, or has little loss, is the plasmon at 16.63 eV.", "Up to 8 eV, the mean ε₂ of the transitions between bands has a local peak of 19 at 1.3 eV. For light polarised in the direction in which the crystal conducts best, the ε₂ of the transitions between bands is already over 1 at 0.3 eV, the lowest energy that is looked at, so no onset is given. A clear window, in which it stays under 1 just above the plasmon, is looked for only where the plasmon lies under 5 eV.", "At 633 nm, depending on the polarisation, the reflectance runs from 38 to 42%, a contrast of 4 points.", "The absorption of a small sphere of it in water has no strong, clear peak between 0.5 and 5 eV, but rises to 43 μm² per μm³ by 5 eV. The sphere's plasmon needs ε₁ near −3.5 and a small ε₂.", "From 7.16 eV to 7.98 eV, ε₁ is negative for one polarisation and positive for another, and that is the widest of several such stretches. But to count as hyperbolic it has to be larger in size than ε₂ in both, and no such range is 0.05 eV wide. Within that stretch it comes nearest at 7.72 eV, where ε is −0.79 + 6.7i at 36° from c and 0.83 + 7.0i along b."]}, "run_times": {"this_property": ["r²SCAN single point with independent-particle optics (7 atoms, 648 k-points, 52 empty bands): 26 min on 4 vCPUs (AMD EPYC)."]}}